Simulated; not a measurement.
{"formula": "Sr3Mg2Al7", "space_group": "R-3m", "property": "relaxed structure and formation energy", "method": {"name": "r²SCAN", "program": "dft", "known_error": "On alloys and other crystals with few anions or none in our tests, it missed measured formation enthalpies by 0.05 eV per atom and volumes by 1.5% on average. Its competing phases and elements may have used any of our builds. Put on one zero, their energies agreed within 0.13 meV per atom in nine of ten, but about one magnetic run in fifty ended in another state."}, "notes": ["A learned potential took the relaxation's first steps, and DFT finished it. No distortion of lower symmetry was looked for, except any that an order of spins or orbitals brings, so the crystal may be unstable against one.", "The hull is built from a list of measured and predicted phases of these elements, in the same method. Most of those were relaxed by a learned potential and then loosely by DFT, which in a few left the potential's cell as it was.", "The states at the Fermi level are averaged over about 0.1 eV.", "A label such as Sr1 counts that element's sites, in the structure's order.", "The formation energy is relative to fcc Sr (ferromagnetic in r²SCAN, unlike the real metal; the moments lower that metal by about 8 meV per Sr atom), hcp Mg and fcc Al.", "Our list of phases has no other structure of this formula, so none was compared."], "structure": {"cell": {"a": 5.87, "c": 27.824}, "sites": [["Sr", "3a", 0, 0, 0], ["Sr", "6c", 0, 0, 0.1418], ["Mg", "6c", 0, 0, 0.3346], ["Al", "3b", 0, 0, 0.5], ["Al", "18h", 0.1643, 0.8357, 0.2491]], "relaxed_in": "r²SCAN", "before_relaxation": {"source": "a calculated one from the Alexandria database", "space_group": "R-3m", "cell": {"a": 5.87, "c": 28.085}, "sites": [["Sr", "3a", 0, 0, 0], ["Sr", "6c", 0, 0, 0.1423], ["Mg", "6c", 0, 0, 0.3347], ["Al", "3b", 0, 0, 0.5], ["Al", "18h", 0.1641, 0.8359, 0.249]]}}, "values": {"formation_energy_eV_per_atom": -0.232, "energy_above_hull_meV_per_atom": 13, "cohesive_energy_eV_per_atom": 3.06, "band_gap_eV": 0.0, "states_at_fermi_level_per_eV_per_atom": 0.4, "unenhanced_sommerfeld_coefficient_mJ_per_K2_per_mol_of_atoms": 0.95, "density_g_per_cm3": 3.0, "volume_Å3_per_atom": 23.06, "magnetic_order": "none", "dimensions_of_bonding": 3, "is_polar": false, "nearest_neighbours_Å": {"Al–Al": 2.87, "Mg–Al": 2.88, "Sr–Al": 3.34, "Sr–Mg": 3.39}, "neighbours": {"Sr1": "6 Mg at 3.39 Å, 12 Al at 3.76 Å and 2 Sr at 3.95 Å", "Sr2": "12 Al (6 at 3.34, 3 at 3.42 and 3 at 3.46 Å) and 4 Sr (3 at 3.66 and 1 at 3.95 Å)", "Mg": "6 Al (3 at 2.88 and 3 at 2.91 Å), 3 Sr at 3.39 Å and 3 Mg at 3.39 Å", "Al1": "6 Al at 2.87 Å and 6 Sr at 3.46 Å [icosahedron]", "Al2": "5 Al (1 at 2.87, 2 at 2.89 and 2 at 2.98 Å), 2 Mg at 2.88 and 2.91 Å and 5 Sr (2 at 3.34, 1 at 3.42 and 2 at 3.76 Å) [icosahedron]"}, "lowest_mixture_of_other_formulas": [{"formula": "SrMgAl3", "space_group": "I-4m2", "share_of_atoms": 0.496, "formation_energy_eV_per_atom": -0.228, "structure_is_by_analogy": true}, {"formula": "SrAl2", "space_group": "Imma", "share_of_atoms": 0.429, "formation_energy_eV_per_atom": -0.3, "structure_is_from": "the Materials Project"}, {"formula": "Sr2Mg17", "space_group": "P6_3/mmc", "share_of_atoms": 0.075, "formation_energy_eV_per_atom": -0.053, "structure_is_from": "the Materials Project"}], "energy_above_that_mixture_meV_per_atom": 13}, "notes_on_the_results": {"notes": ["The relaxed crystal is itself among the listed phases, one from Alexandria.", "No moments survive from a start with parallel spins."]}, "run_times": {"relaxation_and_ground_state": ["The learned potential PET-MAD, first guess at the structure, which DFT may not use (12 atoms): 10 s on 4 vCPUs (AMD EPYC).", "r²SCAN single point, 4 runs (12 atoms): from 6 s (108 k-points, light settings) to 18 s (392 k-points) on 4 vCPUs (AMD EPYC), summing to 47 s.", "r²SCAN relaxation (12 atoms, 196 k-points, 4 steps): 10 s on 16 vCPUs (AMD EPYC).", "r²SCAN single point with band energies (12 atoms, 196 k-points, bands at 98 k-points): 9 s on 16 vCPUs (AMD EPYC).", "Together these used 8.9 vCPU-minutes."]}}